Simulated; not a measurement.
{"formula": "Sr2Pt4GaSn3", "space_group": "P-4m2", "property": "relaxed structure and formation energy", "method": {"name": "r²SCAN", "program": "our DFT code", "known_error": "On alloys and other crystals with few anions or none in our tests, it missed measured formation enthalpies by 0.05 eV per atom and volumes by 1.5% on average. Its competing phases and elements may have used any of our builds. Put on one zero, their energies agreed within 0.13 meV per atom in nine of ten, but about one magnetic run in fifty ended in another state."}, "notes": ["A learned potential took the relaxation's first steps, and DFT finished it. No distortion of lower symmetry was looked for, except any that an order of spins or orbitals brings, so the crystal may be unstable against one.", "The values with spin–orbit coupling rest on a further run, with no atom moved. All the others leave it out. In our tests on six compounds, our DFT code and VASP differed by 0.01 eV per atom on average in the coupling's effect on the formation energy.", "The hull is built from a list of measured and predicted phases of these elements, in the same method. Most of those were relaxed by a learned potential and then loosely by DFT, which in a few left the potential's cell as it was.", "In our tests the cohesive energies of 22 transition metals missed by 0.4 eV per atom on average, and a compound carries its elements' errors in proportion.", "The states at the Fermi level are averaged over about 0.1 eV.", "A label such as Pt1 counts that element's sites, in the structure's order.", "The formation energy is relative to fcc Sr (ferromagnetic in r²SCAN, unlike the real metal; the moments lower that metal by about 8 meV per Sr atom), fcc Pt, α-Ga and grey Sn.", "Our list of phases has no other structure of this formula, so none was compared.", "r²SCAN puts grey tin, the reference for Sn, about 0.1 eV per atom too far below white tin, the metal (against the real difference in Mehl et al., arXiv:2010.07168). So a metal's formation energy can be about 0.1 eV too high for each Sn atom, as our fit to measured intermetallics also finds, with a wide scatter. That changes its energy above the hull only where elemental Sn is a competing phase."], "values": {"formation_energy_eV_per_atom": -0.854, "energy_above_hull_meV_per_atom": 26, "cohesive_energy_eV_per_atom": 4.75, "band_gap_eV": 0.0, "states_at_fermi_level_per_eV_per_atom": 0.5, "unenhanced_sommerfeld_coefficient_mJ_per_K2_per_mol_of_atoms": 1.18, "density_g_per_cm3": 10.24, "volume_Å3_per_atom": 22.41, "magnetic_order": "none", "formation_energy_with_spin_orbit_eV_per_atom": -0.825, "band_gap_with_spin_orbit_eV": 0.0, "states_at_fermi_level_with_spin_orbit_per_eV_per_atom": 0.52, "dimensions_of_bonding": 3, "is_polar": false, "nearest_neighbours_Å": {"Pt–Ga": 2.64, "Pt–Sn": 2.64, "Sr–Sn": 3.49}, "neighbours": {"Sr": "6 Sn (4 at 3.49 and 2 at 3.51 Å), 2 Ga at 3.51 Å and 8 Pt (4 at 3.51 and 4 at 3.52 Å) [1 more Sn at 4.04 Å]", "Pt1 and Pt2": "4 Sn at 2.67 Å, 4 Pt at 3.24 Å and 4 Sr at 3.52 Å", "Pt3": "2 Ga at 2.64 Å, 3 Sn (2 at 2.64 and 1 at 2.66 Å) and 4 Sr at 3.51 Å", "Ga": "4 Pt at 2.64 Å, 4 Sn at 3.24 Å and 4 Sr at 3.51 Å [distorted cuboctahedron]", "Sn1": "4 Pt at 2.64 Å, 4 Ga at 3.24 Å and 4 Sr at 3.51 Å", "Sn2": "5 Pt (1 at 2.66 and 4 at 2.67 Å) and 4 Sr at 3.49 Å [1 more Sr at 4.04 Å]"}, "lowest_mixture_of_other_formulas": [{"formula": "SrPt2Sn2", "space_group": "P2_1/m", "share_of_atoms": 0.75, "formation_energy_eV_per_atom": -0.862, "structure_is_from": "OQMD"}, {"formula": "SrPt2Ga2", "space_group": "P4/nmm", "share_of_atoms": 0.25, "formation_energy_eV_per_atom": -0.935, "structure_is_from": "Alexandria"}], "energy_above_that_mixture_meV_per_atom": 26}, "structure": {"cell": {"a": 4.583, "c": 10.668}, "sites": [["Sr", "2g", 0, 0.5, 0.2507], ["Pt", "1a", 0, 0, 0], ["Pt", "1b", 0.5, 0.5, 0], ["Pt", "2g", 0, 0.5, 0.6228], ["Ga", "1c", 0.5, 0.5, 0.5], ["Sn", "1d", 0, 0, 0.5], ["Sn", "2g", 0, 0.5, 0.8717]], "relaxed_in": "r²SCAN", "before_relaxation": {"source": "a calculated one from the Alexandria database", "space_group": "P-4m2", "cell": {"a": 4.614, "c": 10.794}, "sites": [["Sr", "2g", 0, 0.5, 0.2507], ["Pt", "1a", 0, 0, 0], ["Pt", "1b", 0.5, 0.5, 0], ["Pt", "2g", 0, 0.5, 0.6233], ["Ga", "1c", 0.5, 0.5, 0.5], ["Sn", "1d", 0, 0, 0.5], ["Sn", "2g", 0, 0.5, 0.8708]]}}, "notes_on_the_results": {"notes": ["No lower state came from starting with parallel or opposed spins."]}, "run_times": {"relaxation_and_ground_state": ["The learned potential PET-MAD, first guess at the structure, which DFT may not use (10 atoms): 13 s on 4 vCPUs (AMD EPYC).", "Our DFT code, r²SCAN single point, 8 runs: from 11 s (10 atoms, 144 k-points, light settings) to 37 s (10 atoms, 144 k-points, spin-polarised, light settings) on 4 vCPUs, summing to 3.4 min.", "Our DFT code, r²SCAN single point, 2 runs (20 atoms, 72 k-points, spin-polarised, light settings): 19 to 22 s each on 16 vCPUs (AMD EPYC).", "Our DFT code, r²SCAN relaxation (10 atoms, 192 k-points, 6 steps): 15 s on 16 vCPUs (AMD EPYC).", "Our DFT code, r²SCAN single point with band energies (10 atoms, 196 k-points, bands at 121 k-points): 14 s on 16 vCPUs (AMD EPYC).", "Our DFT code, r²SCAN single point with density of states (10 atoms, 147 k-points, 1,176-point k-mesh for the density of states): 14 s on 16 vCPUs (AMD EPYC).", "Our DFT code, r²SCAN+SOC single point with density of states (10 atoms, 147 k-points, 1,176-point k-mesh for the density of states): 45 s on 16 vCPUs (AMD EPYC).", "Together these used 49 vCPU-minutes."]}}